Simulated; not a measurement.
{"formula": "CaLaIn4", "space_group": "F-43m", "property": "electric field gradients and quadrupole couplings", "method": {"name": "r²SCAN", "program": "dft", "known_error": "In our tests on 74 crystals, 83 quadrupole couplings of various elements lay typically 10% from the measured ones, and within 25% four times in five, though small ones can be far off."}, "notes": ["The gradients are for atoms at rest. Vzz is the tensor's principal value of largest size. A coupling is the size of eQVzz/h, for the isotope's tabulated quadrupole moment Q (Stone, IAEA, INDC(NDS)-0833, 2021).", "Spin–orbit coupling is left out, which can move the gradients at and beside In. In our tests it moved some heavy elements' by next to nothing, and Bi's in Bi₂Se₃ by over half."], "values": {"sites": {"Ca": {"Vzz_1e21_V_per_m2": 0.0}, "La": {"Vzz_1e21_V_per_m2": 0.0}, "In": {"Vzz_1e21_V_per_m2": 7.46, "asymmetry": 0.0, "Vzz_axis": "along ⟨111⟩", "isotope": "115In", "quadrupole_coupling_size_MHz": 139, "highest_NQR_line_MHz": 23.2}}}, "structure": {"cell": {"a": 8.663}, "sites": [["Ca", "4a", 0, 0, 0], ["La", "4c", 0.25, 0.25, 0.25], ["In", "16e", 0.625, 0.625, 0.625]], "relaxed_in": "r²SCAN", "starting_structure": "a calculated one from the Alexandria database"}, "ground_state": {"method": "r²SCAN", "program": "dft", "energy_above_hull_meV_per_atom": 105, "magnetic_order": "none"}, "notes_on_the_results": {"notes": ["Among the atoms of In, Vzz lies along 4 different directions.", "By Löwdin's projections, In's p orbital along the axis of Vzz holds 0.61 electrons, and the two across it 0.80 each on average. These counts move charge from anions to cations, so they compare only between sites with like neighbours, and to about 0.03 electron. In our tests an imbalance of under 0.2 electron followed the gradient poorly."]}, "run_times": {"this_property": ["r²SCAN single point with electric field gradients, 2 runs (6 atoms): 20 s (11×11×11 k-mesh) and 27 s (14×14×14 k-mesh) on 4 vCPUs (Intel Xeon).", "r²SCAN single point (6 atoms, 8×8×8 k-mesh): 16 s on 4 vCPUs (Intel Xeon).", "Together these used 4.2 vCPU-minutes."]}}